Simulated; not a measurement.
{"material": "amorphous SiO₂/largely crystalline HfO₂ with an oxide layer of 75% Al and 25% Y", "family": "dipole layers between amorphous silica and largely crystalline hafnia", "design": {"dopant": "Al", "codopant": "Y", "share": 25}, "added_cations_1e14_per_cm2": {"Al": 5.44, "Y": 1.81}, "method": "Learned potentials made this structure. NEP89 quenched the two films, and PET-MAD relaxed them, and then, with every mass set to 25 u, melted the middle of the stack at 5000 K, held it at 3200 K for 4.5 ps, cooled it to 1400 K in 9 ps and then to 100 K, and relaxed it. r²SCAN at 500 eV (PAW, Γ point, dipole correction) then relaxed it for up to 12 steps, towards 0.12 eV/Å. Atoms tagged 0 stayed where the potentials put them, and those tagged 2 moved as one body. The undoped stacks' and crystalline oxides' values were calculated beforehand in the DFT code, with the same PAW files. A threshold shift is the vacuum step of a blank, which is the same stack with a layer of HfO₂, less this stack's.", "check_against_measurements": "This method missed its check: for six elements, differences between mean shifts were 0.32 V off, where 0.25 was allowed and predicting no change gives 0.44. That supports a large change's direction, and not its size. The other quantities are unchecked. Measured with Al alone, in other stacks: +40 mV for each 10¹⁴/cm² (Suarez-Segovia et al., IEEE Electron Device Letters), and +0.12 V for 0.56 nm of its oxide (Zheng et al., IEEE Transactions on Electron Devices, 2022). Measured with Y alone, in other stacks: −0.14 V for 0.1 nm of its oxide, and −0.22 V for 0.7 nm (Zheng et al., IEEE Transactions on Electron Devices, 2022).", "limits": "There is no silicon channel, gate metal or fixed charge, and the layer was put at the interface by hand. The potentials have no explicit long-range electrostatics. PET-MAD's energies favour large dipoles more than r²SCAN's do, so it probably exaggerates differences between layers. The slab's free faces can set its gap. The melt's height is fixed by an assumed volume for each oxide, which the added thickness mostly repeats.", "note": "This is one small glass. Its step scatters from glass to glass by 0.6 to 1.2 V, depending on the layer, so only the mean of many is a prediction. A state's shares are as the DFT code divides it among the atoms, and another division would give other shares.", "zero_of_the_shifts": "The blank only adds HfO₂ to HfO₂, which should shift nothing, yet its vacuum step lies 0.26 ± 0.05 V from that of the stack with no layer, for an unknown cause. So the zero of these shifts is unsure by about that much, and those from the blank were mostly more negative than the measured ones. This layer's mean shift is negative from the blank and positive from the stack with no layer, so the calculation doesn't show which way it moves a threshold.", "threshold_shift_of_all_cells_V": {"mean": -0.074, "standard_error": 0.081, "cells": 128, "mean_from_the_stack_with_no_layer": 0.19}, "r2SCAN": {"vacuum_step_hafnia_less_silica_eV": -1.007, "slab_gap_eV": 4.127, "highest_filled_state_shares": {"O": 0.95, "Si": 0.0, "Hf": 0.05, "Al": 0.0, "Y": 0.0}, "lowest_empty_state_shares": {"O": 0.45, "Si": 0.0, "Hf": 0.53, "Al": 0.01, "Y": 0.01}, "threshold_shift_V": -0.259, "largest_force_left_eV_per_angstrom": 0.138, "dopants": {"Al": {"effective_coordination_number": 4.16, "oxygen_bond_angstrom": 1.789, "share_of_its_oxygens_on_Si": 0.27, "share_of_its_oxygens_on_Hf": 0.64}, "Y": {"effective_coordination_number": 4.58, "oxygen_bond_angstrom": 2.265, "share_of_its_oxygens_on_Si": 0.36, "share_of_its_oxygens_on_Hf": 0.45}}, "Si_O_Si_bridges": 43, "oxygens_on_one_Si": 10, "O_O_bonds": 0}, "structure_from_the_learned_potentials": {"cell_angstrom": [10.5, 10.5, 29.0], "elements": "O O Si O O O O O O Si Si O Si Si Si O O O Si O O O Si O O O Si Si O O Si O O O Si O Si O O Si O O O O O Si O Si O Si Si O O Si Si Si O O O O O Si O O O O Si Si O O O O Hf O O Hf Hf O O Hf O O O Hf O O O O O O O O O Hf O O O Hf Hf O O Hf O Hf O O Hf O Hf O Hf O O O Hf O Hf Hf O O O O O Hf Hf O Hf Hf Hf Hf O O O O O O Hf O O O O Hf O O Al O Y O O O O Al O O O Al Al Al Y O Al O O O", "tags": "01111011100000101111101111100001011011100010001001100011011011101101010121122121111122211211222211222111122221212111122222112112111111221122222211111111111111111111", "positions_angstrom": [[4.499, 5.243, 8.267], [1.856, 2.603, 10.141], [7.196, 3.978, 12.55], [5.317, 9.648, 14.96], [1.785, 6.961, 14.581], [5.368, 9.921, 8.097], [8.095, 3.261, 13.67], [0.129, 0.335, 10.844], [7.682, 6.525, 15.762], [0.792, 3.009, 8.917], [7.914, 2.068, 6.643], [8.447, 5.785, 8.776], [2.76, 0.124, 5.902], [0.438, 2.083, 6.132], [7.648, 5.738, 10.23], [2.792, 8.955, 5.489], [1.938, 6.037, 12.199], [9.153, 9.045, 11.695], [1.936, 7.474, 13.048], [7.871, 4.371, 11.089], [10.452, 0.115, 14.032], [0.823, 3.657, 5.748], [2.893, 8.322, 10.674], [5.948, 1.099, 10.084], [7.099, 8.434, 13.253], [8.17, 1.347, 11.352], [1.594, 2.265, 11.735], [3.788, 9.513, 8.29], [1.086, 4.467, 8.198], [6.609, 2.054, 5.638], [2.963, 7.455, 6.32], [3.544, 6.997, 10.04], [4.731, 3.863, 6.012], [6.082, 2.801, 12.137], [4.527, 5.758, 9.799], [4.02, 1.155, 5.484], [3.103, 4.917, 12.29], [1.265, 8.507, 10.422], [7.582, 10.461, 17.849], [8.201, 5.135, 7.319], [9.337, 1.757, 5.89], [6.716, 5.608, 6.75], [0.032, 2.507, 12.09], [8.079, 3.522, 7.347], [2.84, 0.066, 7.522], [6.01, 0.874, 8.512], [6.08, 6.038, 10.01], [5.057, 2.26, 6.17], [9.622, 5.495, 6.549], [9.669, 1.696, 10.956], [6.55, 1.361, 11.552], [3.342, 8.028, 7.797], [1.396, 0.926, 5.442], [5.08, 5.308, 6.737], [1.441, 0.621, 14.134], [8.384, 7.812, 12.445], [7.493, 1.018, 7.833], [2.115, 0.988, 12.652], [6.549, 5.291, 13.203], [1.676, 6.366, 6.337], [4.006, 4.738, 10.971], [6.456, 9.819, 13.832], [9.847, 2.676, 9.654], [4.261, 6.503, 5.939], [3.554, 9.576, 9.899], [3.782, 4.904, 13.775], [0.707, 5.04, 6.686], [0.218, 9.289, 11.437], [0.707, 1.94, 7.714], [2.443, 3.412, 12.548], [5.08, 1.998, 7.783], [6.0, 0.202, 12.533], [9.183, 4.831, 22.019], [4.193, 2.753, 18.23], [5.728, 0.389, 19.709], [3.932, 2.245, 23.124], [7.432, 2.246, 23.126], [9.474, 5.16, 19.892], [5.68, 6.194, 23.499], [3.334, 6.31, 15.861], [0.37, 10.407, 17.873], [5.425, 5.004, 19.826], [2.236, 10.309, 19.767], [1.842, 8.979, 18.171], [0.428, 8.968, 21.743], [9.184, 3.389, 23.548], [3.931, 8.967, 21.74], [4.441, 1.798, 15.318], [5.949, 4.305, 15.935], [3.935, 6.246, 21.541], [0.537, 5.234, 17.83], [7.521, 5.202, 18.091], [7.426, 8.966, 21.741], [9.176, 10.08, 22.026], [7.429, 6.247, 21.541], [9.177, 0.946, 23.498], [2.371, 7.566, 19.516], [0.583, 6.366, 19.494], [5.679, 10.084, 22.029], [7.436, 3.717, 21.732], [2.18, 3.387, 23.542], [0.446, 1.241, 19.37], [7.141, 2.698, 18.045], [5.695, 4.161, 17.971], [9.29, 2.44, 19.487], [0.432, 6.248, 21.539], [5.684, 4.834, 22.017], [5.68, 0.949, 23.505], [0.428, 7.49, 23.129], [2.175, 2.33, 19.617], [3.93, 7.492, 23.129], [4.098, 10.302, 17.597], [9.175, 8.635, 23.553], [3.801, 5.392, 17.793], [9.184, 4.071, 18.23], [5.323, 8.311, 19.899], [5.976, 9.154, 18.294], [0.43, 2.244, 23.123], [2.179, 6.192, 23.495], [3.934, 3.716, 21.731], [2.18, 0.945, 23.496], [0.427, 0.997, 21.539], [7.842, 8.122, 18.285], [7.65, 1.197, 19.4], [7.426, 7.491, 23.13], [0.66, 2.658, 17.686], [2.293, 3.899, 18.218], [2.179, 10.079, 22.024], [3.205, 3.138, 14.635], [4.252, 6.655, 19.471], [2.177, 5.033, 19.887], [9.214, 10.331, 19.817], [9.281, 1.389, 16.08], [7.61, 0.219, 14.566], [3.937, 0.997, 21.542], [2.179, 8.634, 23.552], [3.82, 1.104, 19.361], [2.52, 4.237, 16.075], [7.427, 0.997, 21.542], [0.432, 3.717, 21.728], [5.677, 8.638, 23.558], [2.183, 4.831, 22.017], [9.18, 6.194, 23.497], [5.682, 3.391, 23.544], [7.21, 6.766, 17.426], [4.96, 6.811, 15.088], [9.829, 6.863, 15.43], [0.036, 7.998, 18.432], [3.208, 8.224, 12.289], [2.47, 10.333, 15.074], [5.519, 7.234, 17.691], [0.011, 2.6, 16.031], [2.736, 7.908, 16.839], [1.337, 2.173, 14.862], [0.825, 8.631, 12.833], [4.08, 0.095, 15.727], [9.22, 9.289, 18.012], [9.212, 10.374, 15.211], [7.428, 2.467, 15.481], [8.11, 6.955, 11.126], [6.32, 5.762, 14.854], [9.29, 6.993, 13.48], [9.412, 8.914, 16.16], [9.353, 3.951, 16.159]]}, "structure_after_r2SCAN": {"cell_angstrom": [10.5, 10.5, 29.0], "elements": "O O Si O O O O O O Si Si O Si Si Si O O O Si O O O Si O O O Si Si O O Si O O O Si O Si O O Si O O O O O Si O Si O Si Si O O Si Si Si O O O O O Si O O O O Si Si O O O O Hf O O Hf Hf O O Hf O O O Hf O O O O O O O O O Hf O O O Hf Hf O O Hf O Hf O O Hf O Hf O Hf O O O Hf O Hf Hf O O O O O Hf Hf O Hf Hf Hf Hf O O O O O O Hf O O O O Hf O O Al O Y O O O O Al O O O Al Al Al Y O Al O O O", "tags": "01111011100000101111101111100001011011100010001001100011011011101101010121122121111122211211222211222111122221212111122222112112111111221122222211111111111111111111", "positions_angstrom": [[4.499, 5.243, 8.267], [1.897, 2.711, 10.123], [7.384, 4.156, 12.551], [5.714, 9.948, 15.091], [1.947, 7.186, 14.541], [5.368, 9.921, 8.097], [8.162, 3.408, 13.729], [0.28, 0.429, 10.84], [7.911, 6.972, 15.582], [0.792, 3.009, 8.917], [7.914, 2.068, 6.643], [8.447, 5.785, 8.776], [2.76, 0.124, 5.902], [0.438, 2.083, 6.132], [7.734, 5.778, 10.249], [2.792, 8.955, 5.489], [1.993, 6.286, 12.133], [9.305, 9.086, 11.487], [2.048, 7.692, 13.012], [8.223, 4.543, 11.184], [10.796, 0.448, 14.041], [0.823, 3.657, 5.748], [3.062, 8.414, 10.692], [6.016, 1.141, 10.091], [7.32, 8.691, 13.2], [8.277, 1.39, 11.368], [1.689, 2.476, 11.73], [3.788, 9.513, 8.29], [1.086, 4.467, 8.198], [6.609, 2.054, 5.638], [2.963, 7.455, 6.32], [3.88, 7.157, 10.103], [4.731, 3.863, 6.012], [6.27, 3.026, 11.997], [4.596, 5.751, 9.782], [4.02, 1.155, 5.484], [3.106, 5.118, 12.192], [1.426, 8.537, 10.423], [8.0, 10.946, 17.68], [8.201, 5.135, 7.319], [9.337, 1.757, 5.89], [6.716, 5.608, 6.75], [0.115, 2.598, 12.091], [8.079, 3.522, 7.347], [2.84, 0.066, 7.522], [6.01, 0.874, 8.512], [6.146, 5.7, 10.066], [5.057, 2.26, 6.17], [9.622, 5.495, 6.549], [9.772, 1.746, 10.979], [6.661, 1.519, 11.524], [3.342, 8.028, 7.797], [1.396, 0.926, 5.442], [5.08, 5.308, 6.737], [1.768, 0.97, 14.116], [8.469, 7.942, 12.291], [7.493, 1.018, 7.833], [2.365, 1.251, 12.593], [6.753, 5.513, 13.119], [1.676, 6.366, 6.337], [3.839, 4.769, 10.819], [6.76, 10.072, 13.85], [9.868, 2.696, 9.656], [4.261, 6.503, 5.939], [3.609, 9.689, 9.888], [4.0, 5.163, 13.541], [0.707, 5.04, 6.686], [0.366, 9.378, 11.37], [0.707, 1.94, 7.714], [2.396, 3.692, 12.575], [5.08, 1.998, 7.783], [6.126, 0.464, 12.632], [9.64, 5.476, 21.86], [4.568, 3.291, 18.115], [6.14, 0.893, 19.573], [4.389, 2.89, 22.965], [7.889, 2.89, 22.967], [9.954, 5.78, 19.701], [6.138, 6.839, 23.34], [3.597, 6.755, 15.787], [0.812, 11.006, 17.654], [5.887, 5.576, 19.67], [2.625, 10.903, 19.625], [2.291, 9.594, 17.976], [0.885, 9.613, 21.584], [9.641, 4.034, 23.389], [4.388, 9.612, 21.581], [4.894, 2.148, 15.218], [6.213, 4.685, 15.809], [4.392, 6.89, 21.381], [1.08, 5.851, 17.712], [7.979, 5.64, 17.861], [7.883, 9.611, 21.582], [9.633, 10.725, 21.867], [7.886, 6.892, 21.381], [9.634, 1.59, 23.339], [2.849, 8.187, 19.315], [1.086, 7.002, 19.36], [6.136, 10.728, 21.87], [7.893, 4.362, 21.573], [2.638, 4.032, 23.383], [0.822, 1.81, 19.174], [7.313, 3.072, 17.862], [6.087, 4.668, 17.838], [9.64, 3.029, 19.243], [0.889, 6.893, 21.38], [6.141, 5.478, 21.858], [6.137, 1.594, 23.346], [0.885, 8.135, 22.97], [2.547, 2.894, 19.46], [4.387, 8.136, 22.97], [4.411, 10.796, 17.516], [9.632, 9.28, 23.394], [4.196, 5.906, 17.651], [9.769, 4.706, 18.047], [5.754, 8.827, 19.745], [6.389, 9.632, 18.132], [0.887, 2.889, 22.964], [2.636, 6.836, 23.336], [4.391, 4.36, 21.571], [2.637, 1.59, 23.337], [0.884, 1.642, 21.38], [8.238, 8.582, 18.166], [8.035, 1.737, 19.219], [7.883, 8.136, 22.971], [0.984, 3.255, 17.525], [2.702, 4.433, 18.105], [2.636, 10.724, 21.865], [3.559, 3.487, 14.553], [4.672, 7.194, 19.314], [2.68, 5.648, 19.752], [9.647, 10.916, 19.638], [9.534, 1.985, 15.91], [7.943, 0.481, 14.505], [4.394, 1.642, 21.382], [2.636, 9.279, 23.392], [4.228, 1.654, 19.238], [2.944, 4.613, 15.972], [7.884, 1.642, 21.383], [0.889, 4.362, 21.569], [6.134, 9.283, 23.399], [2.64, 5.476, 21.858], [9.637, 6.838, 23.338], [6.139, 4.036, 23.384], [7.604, 7.242, 17.274], [5.178, 7.137, 14.893], [10.073, 7.068, 15.173], [0.481, 8.644, 18.41], [3.341, 8.42, 12.309], [2.847, 10.712, 15.015], [5.92, 7.724, 17.529], [0.315, 3.161, 15.835], [3.11, 8.437, 16.645], [1.698, 2.524, 14.834], [0.919, 8.833, 12.829], [4.436, 0.463, 15.668], [9.615, 9.762, 17.886], [9.547, 10.831, 15.211], [7.393, 2.593, 15.482], [7.921, 7.168, 11.0], [6.572, 6.117, 14.728], [9.412, 7.055, 13.229], [9.778, 9.332, 16.093], [10.031, 4.756, 15.923]]}, "run_times": ["melt and quench of 2 cells with the learned potential PET-MAD, 64 runs (164 atoms): 2,008 to 5,995 s each on 4 vCPUs (AMD EPYC, Intel Xeon).", "r²SCAN relaxation, 128 runs (164 atoms): 88 to 833 s each on 16 vCPUs (AMD EPYC, Intel Xeon).", "HSE06 single point, 4 runs (164 atoms): 411 to 614 s each on 16 vCPUs (AMD EPYC)."]}